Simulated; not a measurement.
{"formula": "Zr3InN", "space_group": "R-3c", "property": "plasma frequency and Fermi velocity", "method": {"name": "r²SCAN", "program": "The DFT code and BoltzTraP2 26.3.1", "known_error": "In our tests on 28 metals, its plasma frequencies missed the measured ones by 13% in the median and were mostly too high, most of all in the magnets Fe and FeSn, at 1.7 and 2.6 times the measured."}, "notes": ["BoltzTraP2 interpolated the bands from 146 irreducible k-points. The sums over the Fermi surface are at 300 K, without spin–orbit coupling. The plasma frequency is Drude's, unscreened. All electrons are taken to have one mean free path λ, which isn't calculated. Correlations that make electrons heavier are left out."], "structure": {"cell": {"a": 6.461, "c": 15.208}, "sites": [["Zr", "18e", 0.4722, 0, 0.25], ["In", "6a", 0, 0, 0.25], ["N", "6b", 0, 0, 0]], "relaxed_in": "r²SCAN", "starting_structure": "a calculated one from the Alexandria database"}, "values": {"plasma_frequency_eV": 1.82, "rms_fermi_velocity_1e5_m_per_s": 2.02, "resistivity_times_mean_free_path_1e-16_ohm_m2": 32.3, "lowest_plasma_frequency_eV": 1.74, "highest_plasma_frequency_eV": 1.97, "resistivity_times_mean_free_path_along_best_axis_1e-16_ohm_m2": 27.9, "resistivity_times_mean_free_path_along_worst_axis_1e-16_ohm_m2": 35.0}, "ground_state": {"method": "r²SCAN", "program": "dft", "energy_above_hull_meV_per_atom": 93, "magnetic_order": "none"}, "notes_on_the_results": {"notes": ["The plasma frequency is 1.74 eV in the ab plane and 1.97 along c, with a root mean square of 1.82. On their own k-mesh, these sums have 0.57 states per eV and atom at the Fermi level.", "The resistivity times λ is 35.0 × 10⁻¹⁶ Ω m² in the ab plane and 27.9 along c, with a harmonic mean of 32.3.", "The remaining notes are on the crystal's structure and ground state.", "The crystal lies 93 meV per atom above another structure of this formula, one built by analogy with a form of Zr₃AlN, in space group Cmcm."]}, "run_times": {"this_property": ["r²SCAN single point with band energies (10 atoms, 7×7×7 k-mesh, bands at 49 k-points): 19 s on 4 vCPUs (Intel Xeon).", "r²SCAN single point with band energies, 2 runs (10 atoms, 7×7×7 k-mesh): 7 s (bands at 146 k-points) and 43 s (bands at 320 k-points) on 16 vCPUs.", "BoltzTraP2, band interpolation and Boltzmann transport, 2 runs (10 atoms, 6 bands): 3 s (146 irreducible k-points) and 4 s (49 irreducible k-points) on 4 vCPUs (AMD EPYC).", "Together these used 15 vCPU-minutes."]}}